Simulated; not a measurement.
{"material": "amorphous SiO₂/largely crystalline HfO₂ with an oxide layer of 75% Dy and 25% B", "family": "dipole layers between amorphous silica and largely crystalline hafnia", "design": {"dopant": "Dy", "codopant": "B", "share": 25}, "added_cations_1e14_per_cm2": {"B": 1.81, "Dy": 5.44}, "method": "Learned potentials made this structure. NEP89 quenched the two films, and PET-MAD relaxed them, and then, with every mass set to 25 u, melted the middle of the stack at 5000 K, held it at 3200 K for 4.5 ps, cooled it to 1400 K in 9 ps and then to 100 K, and relaxed it. r²SCAN in our DFT code at 500 eV (PAW, Γ point, dipole correction) then relaxed it for up to 12 steps, towards 0.12 eV/Å. Atoms tagged 0 stayed where the potentials put them, and those tagged 2 moved as one body. The undoped stacks' and crystalline oxides' values were calculated beforehand in our DFT code, with the same PAW files. A threshold shift is the vacuum step of a blank, which is the same stack with a layer of HfO₂, less this stack's. The learned potential is poor for open 4f shells, so it melted Y in place of Dy, and only the DFT relaxation tells the two apart. There Dy is trivalent, with its 4f electrons held in the core, so their levels are left out of the gap.", "check_against_measurements": "This method missed its check: for six elements, differences between mean shifts were 0.32 V off, where 0.25 was allowed and predicting no change gives 0.44. That supports a large change's direction, and not its size. The other quantities are unchecked. No measured shift was compared for B. Measured with Dy alone, in other stacks: about −0.25 V from a 1 nm cap, of which an unknown share reached the interface (Van Elshocht et al., Journal of Vacuum Science and Technology B 27, 209, 2009).", "limits": "There is no silicon channel, gate metal or fixed charge, and the layer was put at the interface by hand. The potentials have no explicit long-range electrostatics. PET-MAD's energies favour large dipoles more than r²SCAN's do, so it probably exaggerates differences between layers. The slab's free faces can set its gap. The melt's height is fixed by an assumed volume for each oxide, which the added thickness mostly repeats.", "note": "This is one small glass. Its step scatters from glass to glass by 0.6 to 1.2 V, depending on the layer, so only the mean of many is a prediction. A state's shares are as our DFT code divides it among the atoms, and another division would give other shares.", "caution": "Some of these results are doubtful; see the notes after them.", "zero_of_the_shifts": "The blank only adds HfO₂ to HfO₂, which should shift nothing, yet its vacuum step lies 0.26 ± 0.05 V from that of the stack with no layer, for an unknown cause. So the zero of these shifts is unsure by about that much, and those from the blank were mostly more negative than the measured ones. This layer's mean shift is negative from the blank and positive from the stack with no layer, so the calculation doesn't show which way it moves a threshold.", "threshold_shift_of_all_cells_V": {"mean": -0.259, "standard_error": 0.069, "cells": 128, "mean_from_the_stack_with_no_layer": 0.006}, "r2SCAN": {"vacuum_step_hafnia_less_silica_eV": -1.348, "slab_gap_eV": 4.169, "highest_filled_state_shares": {"Si": 0.02, "O": 0.95, "Hf": 0.0, "B": 0.0, "Dy": 0.03}, "lowest_empty_state_shares": {"Si": 0.0, "O": 0.42, "Hf": 0.57, "B": 0.0, "Dy": 0.01}, "threshold_shift_V": -0.493, "largest_force_left_eV_per_angstrom": 0.053, "dopants": {"B": {"effective_coordination_number": 2.96, "oxygen_bond_angstrom": 1.367, "share_of_its_oxygens_on_Si": 0.17, "share_of_its_oxygens_on_Hf": 0.17}, "Dy": {"effective_coordination_number": 6.09, "oxygen_bond_angstrom": 2.307, "share_of_its_oxygens_on_Si": 0.41, "share_of_its_oxygens_on_Hf": 0.63}}, "Si_O_Si_bridges": 41, "oxygens_on_one_Si": 14, "O_O_bonds": 0}, "structure_from_the_learned_potentials": {"cell_angstrom": [10.5, 10.5, 29.0], "elements": "Si O O O O Si Si O O O Si O Si O O Si Si O Si Si O O O O O O O Si O O Si O O O O O O O Si O Si Si O O Si O Si O O O O Si O O O O Si O O O Si O O Si O O Si O O Si Si Si O O O O Hf O O Hf Hf O O O O O Hf O O O O O Hf O O O Hf O O O O O O Hf O O Hf Hf Hf O O O O O Hf O O Hf Hf Hf O O Hf O O Hf O O O O Hf Hf O O Hf O Hf O Hf Hf O Hf Hf O B Dy Dy O O O Dy O B O O O Dy O Dy O Dy O O O", "tags": "11111010010010001101010101001101001111001001101010010010000111100101101111211121121112111212112221221111212212122111111222222121212211222212222211111111111111111111", "positions_angstrom": [[8.737, 3.098, 15.801], [6.561, 5.891, 10.733], [1.403, 7.97, 10.854], [8.695, 10.384, 12.902], [7.512, 6.119, 13.483], [1.683, 9.349, 5.85], [8.019, 5.56, 9.998], [3.358, 4.165, 8.445], [4.925, 0.256, 5.607], [8.415, 1.228, 10.677], [9.61, 0.079, 6.034], [5.833, 0.377, 8.074], [3.462, 3.035, 12.928], [0.012, 7.313, 8.726], [5.95, 8.423, 5.278], [5.747, 9.278, 8.344], [7.775, 2.443, 9.871], [2.791, 3.678, 11.617], [7.364, 8.308, 6.122], [4.915, 1.569, 10.788], [2.105, 6.207, 7.693], [0.405, 4.345, 12.451], [8.967, 1.576, 5.856], [5.662, 2.817, 18.016], [4.511, 8.769, 7.398], [5.568, 8.562, 9.737], [7.072, 8.589, 7.705], [4.584, 9.181, 5.804], [0.184, 1.122, 11.8], [2.239, 2.39, 13.808], [1.116, 0.447, 8.155], [4.553, 2.046, 12.307], [8.209, 4.13, 6.546], [3.106, 8.949, 5.126], [7.558, 8.177, 15.305], [2.314, 6.154, 12.267], [6.178, 2.399, 10.184], [0.21, 1.065, 14.881], [8.014, 2.541, 6.778], [8.266, 6.064, 8.446], [0.664, 7.727, 15.499], [0.682, 6.831, 7.321], [0.907, 7.991, 6.243], [9.586, 9.292, 10.609], [5.338, 8.936, 11.276], [1.533, 2.036, 8.14], [9.365, 0.185, 11.494], [8.243, 2.182, 8.35], [1.41, 5.047, 9.983], [2.145, 10.183, 7.162], [6.48, 2.259, 6.37], [0.35, 8.617, 9.825], [10.131, 0.107, 7.591], [10.202, 5.732, 6.665], [7.945, 1.689, 15.774], [7.892, 6.78, 5.953], [8.597, 5.654, 6.897], [3.987, 2.076, 7.18], [8.492, 9.428, 5.714], [8.771, 6.475, 11.224], [1.663, 4.817, 11.569], [3.503, 6.536, 9.936], [8.31, 3.966, 10.183], [5.31, 1.259, 6.811], [0.48, 10.253, 5.156], [3.677, 1.808, 9.734], [3.064, 2.584, 8.378], [1.187, 9.994, 9.446], [3.912, 8.34, 11.798], [2.675, 5.5, 9.013], [2.815, 7.308, 11.224], [7.245, 6.721, 12.009], [0.329, 0.067, 20.229], [4.226, 4.133, 13.832], [2.003, 9.279, 22.06], [5.165, 8.231, 18.529], [7.103, 9.202, 18.708], [6.525, 8.191, 12.114], [9.001, 9.279, 22.058], [3.651, 8.794, 16.946], [1.859, 6.684, 19.707], [3.753, 8.953, 23.872], [10.414, 8.119, 14.09], [4.63, 5.199, 15.912], [7.567, 2.562, 19.646], [1.998, 1.307, 21.858], [2.127, 1.515, 19.664], [0.296, 5.351, 20.213], [1.893, 5.446, 18.161], [5.502, 4.028, 22.058], [9.351, 3.548, 14.342], [9.003, 4.031, 22.062], [5.61, 6.722, 19.767], [1.665, 0.368, 18.01], [3.751, 1.26, 23.812], [0.251, 6.512, 23.823], [3.753, 10.392, 22.342], [8.954, 10.26, 18.362], [7.252, 6.511, 23.818], [2.003, 4.031, 22.057], [7.92, 7.45, 17.987], [3.792, 2.742, 19.775], [5.788, 5.511, 18.136], [5.437, 1.457, 19.679], [0.254, 3.701, 23.872], [7.209, 0.119, 20.27], [5.502, 7.807, 23.448], [0.251, 10.394, 22.343], [0.252, 2.304, 13.354], [7.25, 3.702, 23.874], [9.048, 5.054, 18.412], [0.251, 8.955, 23.871], [9.0, 1.308, 21.862], [7.611, 4.23, 16.32], [7.239, 4.109, 18.438], [0.017, 7.81, 19.633], [3.762, 5.823, 20.081], [9.066, 1.234, 19.804], [8.857, 6.652, 19.684], [9.001, 7.808, 23.449], [9.003, 6.559, 21.864], [3.753, 6.511, 23.82], [5.501, 2.556, 23.448], [5.499, 1.306, 21.862], [0.251, 1.261, 23.815], [0.367, 4.096, 18.381], [7.25, 8.952, 23.873], [2.26, 8.051, 15.743], [5.5, 6.554, 21.865], [2.292, 8.29, 18.522], [9.002, 2.556, 23.448], [2.001, 7.808, 23.452], [0.151, 2.564, 19.688], [7.199, 5.322, 20.207], [0.252, 5.146, 22.349], [5.503, 9.278, 22.056], [3.753, 5.145, 22.347], [7.252, 1.26, 23.819], [0.407, 9.375, 18.418], [7.252, 5.143, 22.346], [2.001, 6.559, 21.867], [2.002, 2.556, 23.444], [7.253, 10.394, 22.345], [3.752, 3.702, 23.872], [4.254, 4.127, 15.204], [2.042, 1.534, 16.114], [9.782, 5.936, 13.67], [5.887, 0.239, 18.072], [3.936, 2.948, 15.892], [9.954, 3.07, 16.886], [6.622, 6.299, 16.014], [2.023, 2.864, 17.911], [6.377, 8.882, 15.321], [3.729, 0.128, 16.269], [3.767, 0.255, 20.16], [10.421, 8.786, 16.557], [8.936, 10.0, 14.929], [6.436, 10.187, 15.031], [5.708, 1.373, 16.208], [5.263, 8.169, 15.79], [3.832, 4.212, 18.008], [0.256, 6.15, 15.602], [7.234, 7.947, 20.303], [5.322, 0.042, 11.185]]}, "structure_after_r2SCAN": {"cell_angstrom": [10.5, 10.5, 29.0], "elements": "Si O O O O Si Si O O O Si O Si O O Si Si O Si Si O O O O O O O Si O O Si O O O O O O O Si O Si Si O O Si O Si O O O O Si O O O O Si O O O Si O O Si O O Si O O Si Si Si O O O O Hf O O Hf Hf O O O O O Hf O O O O O Hf O O O Hf O O O O O O Hf O O Hf Hf Hf O O O O O Hf O O Hf Hf Hf O O Hf O O Hf O O O O Hf Hf O O Hf O Hf O Hf Hf O Hf Hf O B Dy Dy O O O Dy O B O O O Dy O Dy O Dy O O O", "tags": "11111010010010001101010101001101001111001001101010010010000111100101101111211121121112111212112221221111212212122111111222222121212211222212222211111111111111111111", "positions_angstrom": [[8.741, 2.999, 15.632], [6.525, 5.866, 10.702], [1.384, 7.977, 10.856], [8.705, 10.324, 12.83], [7.445, 6.059, 13.462], [1.683, 9.349, 5.85], [7.994, 5.545, 9.986], [3.358, 4.165, 8.445], [4.925, 0.256, 5.607], [8.347, 1.212, 10.671], [9.61, 0.079, 6.034], [5.833, 0.377, 8.074], [3.461, 3.048, 12.822], [0.012, 7.313, 8.726], [5.95, 8.423, 5.278], [5.747, 9.278, 8.344], [7.752, 2.441, 9.858], [2.809, 3.695, 11.505], [7.364, 8.308, 6.122], [4.917, 1.553, 10.749], [2.105, 6.207, 7.693], [0.405, 4.298, 12.37], [8.967, 1.576, 5.856], [5.69, 2.718, 17.833], [4.511, 8.769, 7.398], [5.561, 8.553, 9.732], [7.072, 8.589, 7.705], [4.584, 9.181, 5.804], [0.167, 1.076, 11.669], [2.236, 2.382, 13.674], [1.116, 0.447, 8.155], [4.566, 2.045, 12.262], [8.209, 4.13, 6.546], [3.106, 8.949, 5.126], [7.588, 8.165, 15.228], [2.292, 6.141, 12.248], [6.15, 2.412, 10.129], [0.246, 0.997, 14.731], [8.014, 2.541, 6.778], [8.266, 6.064, 8.446], [0.685, 7.644, 15.304], [0.682, 6.831, 7.321], [0.907, 7.991, 6.243], [9.543, 9.28, 10.512], [5.321, 8.929, 11.268], [1.533, 2.036, 8.14], [9.333, 0.151, 11.417], [8.243, 2.182, 8.35], [1.38, 5.07, 9.945], [2.145, 10.183, 7.162], [6.48, 2.259, 6.37], [0.347, 8.613, 9.803], [10.131, 0.107, 7.591], [10.202, 5.732, 6.665], [7.976, 1.577, 15.624], [7.892, 6.78, 5.953], [8.597, 5.654, 6.897], [3.987, 2.076, 7.18], [8.492, 9.428, 5.714], [8.73, 6.447, 11.228], [1.659, 4.816, 11.52], [3.493, 6.538, 9.941], [8.294, 3.958, 10.187], [5.31, 1.259, 6.811], [0.48, 10.253, 5.156], [3.663, 1.776, 9.718], [3.064, 2.584, 8.378], [1.198, 9.981, 9.434], [3.888, 8.352, 11.786], [2.675, 5.5, 9.013], [2.793, 7.311, 11.222], [7.193, 6.681, 11.991], [0.371, -0.049, 20.002], [4.2, 4.183, 13.694], [2.053, 9.175, 21.836], [5.214, 8.127, 18.282], [7.159, 9.101, 18.469], [6.493, 8.154, 12.102], [9.052, 9.175, 21.835], [3.686, 8.717, 16.716], [1.905, 6.579, 19.479], [3.804, 8.849, 23.649], [10.418, 8.001, 13.902], [4.627, 5.174, 15.792], [7.621, 2.45, 19.434], [2.049, 1.202, 21.635], [2.177, 1.414, 19.45], [0.349, 5.244, 19.996], [1.923, 5.35, 17.94], [5.552, 3.923, 21.835], [9.318, 3.453, 14.168], [9.053, 3.927, 21.838], [5.66, 6.634, 19.546], [1.735, 0.26, 17.794], [3.802, 1.156, 23.589], [0.301, 6.408, 23.599], [3.804, 10.288, 22.118], [9.001, 10.156, 18.123], [7.303, 6.407, 23.594], [2.054, 3.927, 21.833], [7.94, 7.308, 17.777], [3.835, 2.633, 19.584], [5.841, 5.406, 17.95], [5.484, 1.34, 19.459], [0.305, 3.597, 23.648], [7.253, 0.004, 20.038], [5.552, 7.702, 23.225], [0.302, 10.29, 22.119], [0.253, 2.243, 13.225], [7.301, 3.597, 23.65], [9.084, 4.938, 18.219], [0.302, 8.85, 23.648], [9.05, 1.203, 21.638], [7.618, 4.126, 16.137], [7.276, 4.005, 18.248], [0.065, 7.697, 19.397], [3.812, 5.719, 19.844], [9.111, 1.123, 19.582], [8.908, 6.545, 19.47], [9.052, 7.703, 23.225], [9.054, 6.454, 21.641], [3.804, 6.407, 23.597], [5.552, 2.451, 23.224], [5.55, 1.202, 21.638], [0.302, 1.157, 23.591], [0.404, 3.995, 18.181], [7.301, 8.848, 23.649], [2.282, 7.98, 15.528], [5.55, 6.45, 21.641], [2.342, 8.187, 18.302], [9.052, 2.452, 23.224], [2.052, 7.704, 23.228], [0.188, 2.451, 19.477], [7.244, 5.221, 20.001], [0.303, 5.042, 22.126], [5.553, 9.173, 21.832], [3.803, 5.04, 22.123], [7.303, 1.156, 23.595], [0.471, 9.274, 18.213], [7.303, 5.039, 22.123], [2.051, 6.454, 21.644], [2.053, 2.452, 23.22], [7.304, 10.29, 22.121], [3.802, 3.598, 23.648], [4.268, 4.117, 15.06], [2.093, 1.466, 15.923], [9.741, 5.854, 13.562], [5.947, 0.144, 17.831], [3.98, 2.903, 15.704], [9.977, 2.973, 16.693], [6.65, 6.251, 15.864], [2.069, 2.766, 17.725], [6.387, 8.832, 15.127], [3.771, 0.058, 16.055], [3.82, 0.139, 19.929], [10.457, 8.722, 16.35], [8.957, 9.967, 14.858], [6.419, 10.127, 14.802], [5.726, 1.308, 15.993], [5.267, 8.09, 15.54], [3.871, 4.13, 17.839], [0.254, 6.078, 15.468], [7.29, 7.856, 20.075], [5.332, 0.035, 11.163]]}, "notes_on_the_results": {"known_limit": "Where our DFT code holds a lanthanide's 4f shell in the core, it uses pslibrary's PAW files with an added f projector. That projector was set by agreement with VASP, so a repeat in VASP isn't wholly independent. "}, "run_times": ["melt and quench of 2 cells with the learned potential PET-MAD, 64 runs (164 atoms): 3,274 to 5,510 s each on 4 vCPUs (AMD EPYC).", "r²SCAN relaxation in our DFT code, 128 runs (164 atoms): 138 to 979 s each on 16 vCPUs (AMD EPYC, Intel Xeon).", "HSE06 single point in our DFT code, 4 runs (164 atoms): 504 to 807 s each on 16 vCPUs (AMD EPYC)."]}